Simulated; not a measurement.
{"material": "TiPt₃ on 4H-SiC(000-1)", "family": "contacts to silicon carbide", "design": {"semiconductor": "4H-SiC", "face": "(000-1)", "contact": "TiPt3"}, "name": "TiPt₃ on 4H-SiC(000-1)", "semiconductor": "4H-SiC", "semiconductor_face": "(000-1)", "contact": "TiPt3", "contact_structure": "relaxed from COD 1539263", "contact_space_group": "Pm-3m", "spin": "none, so any magnetic order is left out", "terminating_element": null, "segregated_element": null, "method": "Periodic cells of alternating semiconductor and contact, each with two interfaces and its own orientation of the contact, which takes the strain. The learned potential PET-MAD chose each cell's endings and arrangement. Our DFT code then relaxed all but the semiconductor's middle in r²SCAN (PAW, 480 eV). A barrier joins r²SCAN's Fermi level to the bulk's HSE06 band edges through the electrostatic potential in that middle, with spin–orbit coupling in the valence edge. It is the named face's, and the interface energy is the mean of that face's and the opposite one's. The interface energy is against the bulk semiconductor and the strained contact, whose strain energy is the learned potential's, at the chemical potentials given, which are in the middle of any range that is left free, and against the pure element for any added atoms. That with no reservoir has each cell at the potentials that favour it least, of those that the two crystals allow. A relaxation has settled once its forces are under 0.12 eV/Å and the next step promises under 0.03 eV, or once they are under 0.35 eV/Å and two steps have gained under 0.03 eV.", "check_against_measurements": {"summary": "This method failed its comparison with measurements on such contacts. Against 8 published barriers of cleanly laid or reacted contacts on bare 6H-SiC, it was 0.39 eV off (root mean square), and 0.18 eV too high on average. Seven more, on oxygen-covered 3C-SiC, were 0.71 eV too low. Over all 15, the difference between two contacts was 0.51 eV off, which is worse than the 0.41 eV of predicting none, and had the right sign in only 12 of 23 pairs that differ by 0.2 eV or more. Most compounds, and interface energies, are unchecked. The calculated gaps are 0.11 to 0.14 eV under the measured ones in Hara's thesis (Kyoto University). So these values are this method's, and aren't known to be a real contact's.", "properties": {}}, "notes": ["on this polar face the barrier is rough, as the potential's slope in the semiconductor's middle is followed in a straight line to the face", "every interface is clean and at 0 K; the search lets the outer 3 to 4 Å of each crystal mix, which for a reactive metal can take up most or all of the contact, as that may be only 11 Å thick", "the search is short and can miss the lowest arrangement, and the barriers have no image lowering or band bending", "the k-mesh is shifted to leave out the zone's centre, so states at a band's very edge aren't sampled; a negative barrier means that the Fermi level lies in the band, and its size is rough", "VASP supplied the band edges' small steps from the k-mesh to the true extrema, and the spin–orbit shift", "the search could add or remove outer atoms, so the element that meets the contact needn't be the one that usually ends this face"], "electron_barrier_eV": 0.93, "hole_barrier_eV": 2.21, "hse06_band_gap_eV": 3.14, "interface_energy_J_per_m2": 1.0, "interface_energy_with_no_reservoir_J_per_m2": 1.88, "values_are": "means over the cells", "cells_without_a_result": 0, "barrier_standard_error_eV": 0.16, "barrier_standard_error_is": "from the 0.27 eV by which such a contact's cells usually scatter", "chemical_potentials_against_the_elements_eV": {"Si": -0.36, "C": -0.36, "Ti": -1.84, "Pt": -0.61}, "cells": [{"contact_face": "(100)", "contact_strains_percent": [-0.2, -3.9], "area_angstrom2": 73.7, "formula": "C72Pt53Si81Ti15", "electron_barrier_eV": 0.92, "hole_barrier_eV": 2.21, "interface_energy_J_per_m2": 1.12, "rough_electron_barrier_at_the_opposite_face_eV": 2.12, "k_mesh": [6, 2, 1], "largest_force_eV_per_angstrom": 0.056, "relaxation_settled": true, "thickest_mixed_layer_angstrom": 0.0, "contact_atoms": 68, "contact_atoms_over_3.6_angstrom_from_the_semiconductors": 49, "structure_from_the_learned_potential": {"lattice_angstrom": [[4.614, 2.664, 0.0], [-9.227, 10.655, 0.0], [-1.132, 3.784, 36.084]], "species": ["Pt", "Pt", "Pt", "Pt", "Pt", "Ti", "Ti", "Ti", "Ti", "Ti", "Pt", "Pt", "Pt", "Pt", "Pt", "Pt", "Pt", "Pt", "Pt", "Pt", "Si", "Si", "Si", "Si", "Si", "Si", "Si", "Si", "Si", "C", "C", "C", "C", "C", "C", "C", "C", "C", "Si", "Si", "Si", "Si", "Si", "Si", "Si", "Si", "Si", "C", "C", "C", "C", "C", "C", "C", "C", "C", "Si", "Si", "Si", "Si", "Si", "Si", "Si", "Si", "Si", "C", "C", "C", "C", "C", "C", "C", "C", "C", "Si", "Si", "Si", "Si", "Si", "Si", "Si", "Si", "Si", "C", "C", "C", "C", "C", "C", "C", "C", "C", "Si", "Si", "Si", "Si", "Si", "Si", "Si", "Si", "Si", "C", "C", "C", "C", "C", "C", "C", "C", "C", "Si", "Si", "Si", "Si", "Si", "Si", "Si", "Si", "Si", "C", "C", "C", "C", "C", "C", "C", "C", "C", "Si", "Si", "Si", "Si", "Si", "Si", "Si", "Si", "Si", "C", "C", "C", "C", "C", "C", "C", "C", "C", "Si", "Si", "Si", "Si", "Si", "Si", "Si", "Si", "Si", "C", "C", "C", "C", "C", "C", "C", "C", "C", "Si", "Si", "Si", "Si", "Si", "Si", "Si", "Si", "Si", "Pt", "Pt", "Pt", "Pt", "Pt", "Pt", "Pt", "Pt", "Pt", "Ti", "Ti", "Pt", "Ti", "Pt", "Ti", "Pt", "Pt", "Ti", "Pt", "Pt", "Pt", "Pt", "Pt", "Pt", "Pt", "Pt", "Pt", "Pt", "Pt", "Pt", "Pt", "Pt", "Pt", "Ti", "Ti", "Ti", "Ti", "Ti", "Pt", "Pt", "Pt", "Pt", "Pt", "Pt", "Pt", "Pt", "Pt", "Pt"], "cartesian_positions_angstrom": [[0.398, 2.043, -14.74], [1.375, 5.791, -14.741], [-5.091, 11.662, -14.732], [-2.344, 6.834, -14.728], [-6.041, 7.904, -14.722], [-3.737, 9.237, -14.608], [-7.392, 10.327, -14.599], [-4.659, 5.506, -14.601], [-0.928, 4.465, -14.61], [2.691, 3.363, -14.567], [-1.408, 2.606, -12.749], [-0.005, 0.192, -12.746], [-2.875, 4.99, -12.732], [-3.297, 11.032, -12.727], [-4.161, 7.473, -12.703], [-1.783, 8.68, -12.698], [-5.667, 9.803, -12.69], [-0.515, 6.22, -12.688], [2.284, 1.572, -12.655], [0.929, 3.903, -12.654], [1.55, 2.673, -10.465], [0.016, 5.36, -10.45], [-6.119, 10.655, -10.445], [-1.542, 8.015, -10.419], [-4.599, 7.979, -10.416], [-4.617, 13.32, -10.404], [-3.078, 10.679, -10.403], [-1.542, 2.666, -10.404], [-3.06, 5.318, -10.402], [0.001, 3.565, -9.787], [-7.68, 11.54, -9.785], [-1.541, 6.235, -9.767], [-6.138, 8.87, -9.765], [3.071, 3.553, -9.766], [-3.083, 8.898, -9.76], [-4.604, 6.203, -9.759], [-4.619, 11.554, -9.751], [1.541, 6.21, -9.75], [0.002, 3.558, -7.886], [-7.686, 11.545, -7.885], [3.072, 3.552, -7.879], [-1.537, 6.222, -7.875], [-6.147, 8.88, -7.874], [-3.078, 8.885, -7.871], [-4.617, 11.546, -7.87], [-4.612, 6.215, -7.87], [1.537, 6.215, -7.87], [0.001, 1.779, -7.263], [-1.537, 4.444, -7.255], [-7.688, 9.77, -7.254], [-3.076, 7.108, -7.249], [-1.537, 9.768, -7.248], [1.536, 4.44, -7.25], [-6.155, 12.434, -7.25], [-4.615, 9.771, -7.245], [-0.0, 7.104, -7.245], [0.0, 1.778, -5.362], [-7.689, 9.771, -5.357], [-6.152, 12.433, -5.356], [-6.151, 7.106, -5.353], [-4.614, 9.769, -5.353], [0.0, 7.105, -5.352], [-3.075, 7.106, -5.354], [1.538, 4.441, -5.356], [-1.536, 4.441, -5.358], [1.537, 0.891, -4.721], [-6.153, 8.882, -4.72], [-4.614, 11.545, -4.721], [-4.613, 6.217, -4.719], [-3.075, 8.881, -4.719], [-3.075, 3.553, -4.721], [-1.538, 6.216, -4.72], [3.076, 3.554, -4.722], [0.0, 3.552, -4.721], [1.538, 0.888, -2.832], [-6.152, 8.879, -2.832], [-4.614, 11.543, -2.832], [-4.614, 6.215, -2.832], [-3.076, 8.879, -2.832], [-3.076, 3.552, -2.832], [-1.538, 6.215, -2.832], [3.076, 3.552, -2.832], [0.0, 3.552, -2.832], [-6.152, 10.655, -2.209], [-4.614, 7.991, -2.209], [-3.076, 10.655, -2.209], [-3.076, 5.327, -2.209], [-1.538, 7.991, -2.209], [-1.538, 2.664, -2.209], [0.0, 5.327, -2.209], [0.0, 0.0, -2.209], [1.538, 2.664, -2.209], [-6.152, 10.655, -0.315], [-4.614, 7.991, -0.315], [-3.076, 10.655, -0.315], [-3.076, 5.327, -0.315], [-1.538, 7.991, -0.315], [-1.538, 2.664, -0.315], [0.0, 5.327, -0.315], [0.0, 0.0, -0.315], [1.538, 2.664, -0.315], [1.538, 0.888, 0.315], [-6.152, 8.879, 0.315], [-4.614, 11.543, 0.315], [-4.614, 6.215, 0.315], [-3.076, 8.879, 0.315], [-3.076, 3.552, 0.315], [-1.538, 6.215, 0.315], [3.076, 3.552, 0.315], [0.0, 3.552, 0.315], [1.538, 0.888, 2.203], [-6.152, 8.879, 2.203], [-4.614, 11.543, 2.203], [-4.614, 6.215, 2.203], [-3.076, 8.879, 2.203], [-3.076, 3.552, 2.203], [-1.538, 6.215, 2.203], [3.076, 3.552, 2.203], [0.0, 3.552, 2.203], [0.0, 1.776, 2.826], [-7.69, 9.767, 2.826], [-6.152, 12.431, 2.826], [-6.152, 7.103, 2.826], [-4.614, 9.767, 2.826], [0.0, 7.103, 2.826], [-3.076, 7.103, 2.826], [1.538, 4.44, 2.826], [-1.538, 4.44, 2.826], [0.001, 1.768, 4.72], [-7.685, 9.767, 4.731], [-6.155, 12.429, 4.724], [-6.153, 7.102, 4.729], [-4.615, 9.765, 4.725], [0.002, 7.103, 4.705], [-3.078, 7.108, 4.716], [1.545, 4.434, 4.705], [-1.541, 4.445, 4.7], [1.539, 0.887, 5.391], [-6.147, 8.875, 5.39], [-4.615, 11.542, 5.351], [-4.609, 6.208, 5.351], [-3.08, 8.88, 5.378], [-3.075, 3.546, 5.325], [-1.538, 6.224, 5.339], [3.076, 3.545, 5.37], [-0.002, 3.555, 5.311], [-0.015, 3.567, 7.17], [-4.618, 11.544, 7.225], [1.542, 6.2, 7.195], [-1.537, 6.221, 7.213], [-4.593, 6.187, 7.231], [3.069, 3.55, 7.266], [-3.08, 8.884, 7.274], [-6.145, 8.869, 7.295], [1.532, 0.893, 7.298], [-1.532, 2.67, 7.819], [-0.003, 5.338, 7.818], [-3.044, 5.294, 7.839], [-1.535, 7.997, 7.868], [1.496, 2.7, 7.873], [-4.597, 7.945, 7.899], [-4.623, 13.308, 7.897], [-3.087, 10.666, 7.904], [-6.14, 10.652, 7.918], [-1.38, 2.957, 9.67], [1.142, 2.948, 9.711], [-0.195, 5.172, 9.686], [-2.749, 5.045, 9.688], [-1.43, 8.14, 9.73], [-4.57, 7.601, 9.756], [-4.644, 13.035, 9.773], [-3.374, 10.888, 9.768], [-5.839, 10.811, 9.792], [2.687, 2.012, 11.135], [0.104, 7.06, 11.092], [-2.784, 6.851, 11.125], [1.614, 4.776, 11.185], [-0.157, 1.591, 11.203], [-4.512, 9.344, 11.23], [-1.825, 9.948, 11.257], [-7.401, 9.983, 11.322], [-4.467, 6.932, 13.297], [0.722, 3.361, 13.348], [-4.904, 13.002, 13.369], [-0.746, 5.757, 13.321], [-2.929, 4.462, 13.342], [-3.497, 10.73, 13.394], [-2.065, 8.215, 13.42], [-1.575, 2.149, 13.476], [-7.234, 11.677, 13.515], [-5.817, 9.324, 13.529], [-1.169, 3.993, 15.429], [2.501, 2.907, 15.411], [-3.917, 8.766, 15.332], [-0.227, 7.709, 15.295], [-7.64, 9.828, 15.469], [-2.546, 6.382, 15.313], [1.132, 5.32, 15.345], [-5.323, 11.162, 15.418], [-6.233, 7.431, 15.376], [0.196, 1.569, 15.474], [-0.698, 5.874, 17.358], [-1.658, 2.108, 17.402], [-3.47, 10.602, 17.394], [-4.378, 6.899, 17.348], [-7.156, 11.7, 17.424], [-3.0, 4.5, 17.409], [0.66, 3.443, 17.429], [-5.79, 9.296, 17.424], [-2.081, 8.225, 17.424], [-4.862, 13.035, 17.461], [-1.174, 3.985, 19.358], [2.526, 2.913, 19.4], [-3.921, 8.758, 19.368], [-0.243, 7.71, 19.366], [-7.63, 9.823, 19.386], [-2.548, 6.37, 19.348], [1.131, 5.313, 19.382], [-5.319, 11.148, 19.39], [-6.229, 7.434, 19.368], [0.216, 1.584, 19.384]]}, "structure_relaxed_in_r2scan": {"lattice_angstrom": [[4.614, 2.664, 0.0], [-9.227, 10.655, 0.0], [-1.131, 3.772, 36.117]], "species": ["Pt", "Pt", "Pt", "Pt", "Pt", "Ti", "Ti", "Ti", "Ti", "Ti", "Pt", "Pt", "Pt", "Pt", "Pt", "Pt", "Pt", "Pt", "Pt", "Pt", "Si", "Si", "Si", "Si", "Si", "Si", "Si", "Si", "Si", "C", "C", "C", "C", "C", "C", "C", "C", "C", "Si", "Si", "Si", "Si", "Si", "Si", "Si", "Si", "Si", "C", "C", "C", "C", "C", "C", "C", "C", "C", "Si", "Si", "Si", "Si", "Si", "Si", "Si", "Si", "Si", "C", "C", "C", "C", "C", "C", "C", "C", "C", "Si", "Si", "Si", "Si", "Si", "Si", "Si", "Si", "Si", "C", "C", "C", "C", "C", "C", "C", "C", "C", "Si", "Si", "Si", "Si", "Si", "Si", "Si", "Si", "Si", "C", "C", "C", "C", "C", "C", "C", "C", "C", "Si", "Si", "Si", "Si", "Si", "Si", "Si", "Si", "Si", "C", "C", "C", "C", "C", "C", "C", "C", "C", "Si", "Si", "Si", "Si", "Si", "Si", "Si", "Si", "Si", "C", "C", "C", "C", "C", "C", "C", "C", "C", "Si", "Si", "Si", "Si", "Si", "Si", "Si", "Si", "Si", "C", "C", "C", "C", "C", "C", "C", "C", "C", "Si", "Si", "Si", "Si", "Si", "Si", "Si", "Si", "Si", "Pt", "Pt", "Pt", "Pt", "Pt", "Pt", "Pt", "Pt", "Pt", "Ti", "Ti", "Pt", "Ti", "Pt", "Ti", "Pt", "Pt", "Ti", "Pt", "Pt", "Pt", "Pt", "Pt", "Pt", "Pt", "Pt", "Pt", "Pt", "Pt", "Pt", "Pt", "Pt", "Pt", "Ti", "Ti", "Ti", "Ti", "Ti", "Pt", "Pt", "Pt", "Pt", "Pt", "Pt", "Pt", "Pt", "Pt", "Pt"], "cartesian_positions_angstrom": [[0.404, 2.041, -14.78], [1.392, 5.79, -14.776], [-5.08, 11.675, -14.771], [-2.327, 6.845, -14.757], [-6.022, 7.91, -14.754], [-3.719, 9.248, -14.582], [-7.384, 10.33, -14.586], [-4.635, 5.512, -14.579], [-0.919, 4.462, -14.592], [2.713, 3.372, -14.548], [-1.384, 2.606, -12.75], [0.008, 0.206, -12.748], [-2.856, 4.995, -12.744], [-3.279, 11.044, -12.744], [-4.149, 7.472, -12.713], [-1.774, 8.685, -12.706], [-5.646, 9.812, -12.701], [-0.496, 6.228, -12.701], [2.298, 1.582, -12.661], [0.95, 3.904, -12.655], [1.548, 2.67, -10.455], [0.007, 5.357, -10.449], [-6.125, 10.647, -10.445], [-1.551, 8.016, -10.413], [-4.602, 7.971, -10.412], [-4.628, 13.316, -10.398], [-3.086, 10.666, -10.405], [-1.55, 2.656, -10.397], [-3.074, 5.316, -10.404], [-0.006, 3.559, -9.784], [-7.687, 11.534, -9.782], [-1.551, 6.233, -9.769], [-6.145, 8.861, -9.766], [3.066, 3.549, -9.746], [-3.091, 8.892, -9.746], [-4.612, 6.2, -9.745], [-4.624, 11.549, -9.751], [1.536, 6.207, -9.75], [0.001, 3.556, -7.882], [-7.686, 11.543, -7.882], [3.071, 3.55, -7.868], [-1.541, 6.222, -7.876], [-6.149, 8.874, -7.874], [-3.081, 8.883, -7.864], [-4.62, 11.544, -7.87], [-4.614, 6.211, -7.864], [1.535, 6.212, -7.871], [0.0, 1.777, -7.252], [-1.539, 4.442, -7.25], [-7.689, 9.766, -7.25], [-3.079, 7.106, -7.239], [-1.539, 9.765, -7.238], [1.535, 4.438, -7.24], [-6.155, 12.431, -7.239], [-4.618, 9.77, -7.238], [-0.001, 7.1, -7.238], [0.0, 1.777, -5.357], [-7.69, 9.767, -5.356], [-6.154, 12.43, -5.352], [-6.153, 7.104, -5.35], [-4.616, 9.768, -5.351], [-0.001, 7.102, -5.351], [-3.076, 7.103, -5.35], [1.536, 4.439, -5.352], [-1.538, 4.44, -5.356], [1.536, 0.887, -4.716], [-6.153, 8.88, -4.715], [-4.614, 11.544, -4.716], [-4.615, 6.215, -4.714], [-3.077, 8.879, -4.714], [-3.076, 3.551, -4.716], [-1.538, 6.214, -4.715], [3.076, 3.552, -4.717], [-0.002, 3.552, -4.717], [1.538, 0.888, -2.832], [-6.152, 8.879, -2.832], [-4.614, 11.543, -2.832], [-4.614, 6.215, -2.832], [-3.076, 8.879, -2.832], [-3.076, 3.552, -2.832], [-1.538, 6.215, -2.832], [3.076, 3.552, -2.832], [0.0, 3.552, -2.832], [-6.152, 10.655, -2.209], [-4.614, 7.991, -2.209], [-3.076, 10.655, -2.209], [-3.076, 5.327, -2.209], [-1.538, 7.991, -2.209], [-1.538, 2.664, -2.209], [0.0, 5.327, -2.209], [0.0, 0.0, -2.209], [1.538, 2.664, -2.209], [-6.152, 10.655, -0.315], [-4.614, 7.991, -0.315], [-3.076, 10.655, -0.315], [-3.076, 5.327, -0.315], [-1.538, 7.991, -0.315], [-1.538, 2.664, -0.315], [0.0, 5.327, -0.315], [0.0, 0.0, -0.315], [1.538, 2.664, -0.315], [1.538, 0.888, 0.315], [-6.152, 8.879, 0.315], [-4.614, 11.543, 0.315], [-4.614, 6.215, 0.315], [-3.076, 8.879, 0.315], [-3.076, 3.552, 0.315], [-1.538, 6.215, 0.315], [3.076, 3.552, 0.315], [0.0, 3.552, 0.315], [1.538, 0.888, 2.203], [-6.152, 8.879, 2.203], [-4.614, 11.543, 2.203], [-4.614, 6.215, 2.203], [-3.076, 8.879, 2.203], [-3.076, 3.552, 2.203], [-1.538, 6.215, 2.203], [3.076, 3.552, 2.203], [0.0, 3.552, 2.203], [0.0, 1.776, 2.826], [-7.69, 9.767, 2.826], [-6.152, 12.431, 2.826], [-6.152, 7.103, 2.826], [-4.614, 9.767, 2.826], [0.0, 7.103, 2.826], [-3.076, 7.103, 2.826], [1.538, 4.44, 2.826], [-1.538, 4.44, 2.826], [-0.001, 1.769, 4.721], [-7.687, 9.772, 4.733], [-6.159, 12.432, 4.725], [-6.155, 7.108, 4.73], [-4.617, 9.768, 4.724], [-0.003, 7.104, 4.704], [-3.081, 7.11, 4.718], [1.544, 4.436, 4.701], [-1.542, 4.447, 4.7], [1.537, 0.892, 5.393], [-6.147, 8.881, 5.388], [-4.619, 11.545, 5.346], [-4.615, 6.21, 5.354], [-3.082, 8.884, 5.377], [-3.078, 3.549, 5.314], [-1.544, 6.227, 5.345], [3.072, 3.549, 5.369], [-0.002, 3.558, 5.305], [-0.015, 3.566, 7.158], [-4.624, 11.552, 7.219], [1.538, 6.201, 7.176], [-1.544, 6.225, 7.224], [-4.606, 6.186, 7.234], [3.066, 3.56, 7.271], [-3.08, 8.89, 7.273], [-6.153, 8.879, 7.294], [1.526, 0.899, 7.306], [-1.536, 2.683, 7.805], [-0.003, 5.342, 7.798], [-3.057, 5.287, 7.825], [-1.546, 8.004, 7.895], [1.491, 2.71, 7.877], [-4.601, 7.946, 7.9], [-4.628, 13.312, 7.891], [-3.092, 10.674, 7.887], [-6.141, 10.66, 7.921], [-1.365, 3.002, 9.653], [1.13, 2.967, 9.718], [-0.111, 5.12, 9.659], [-2.861, 4.99, 9.67], [-1.518, 8.114, 9.78], [-4.536, 7.668, 9.755], [-4.656, 13.011, 9.766], [-3.363, 10.924, 9.742], [-5.824, 10.838, 9.801], [2.668, 2.038, 11.149], [0.007, 6.97, 11.074], [-2.855, 6.745, 11.135], [1.669, 4.783, 11.2], [-0.148, 1.573, 11.173], [-4.44, 9.386, 11.238], [-1.762, 10.006, 11.216], [-7.406, 9.987, 11.324], [-4.47, 6.884, 13.298], [0.766, 3.336, 13.322], [-4.866, 13.024, 13.358], [-0.758, 5.77, 13.326], [-2.942, 4.408, 13.35], [-3.464, 10.711, 13.396], [-2.089, 8.233, 13.389], [-1.542, 2.131, 13.484], [-7.15, 11.66, 13.54], [-5.783, 9.354, 13.502], [-1.17, 3.979, 15.4], [2.536, 2.902, 15.407], [-3.907, 8.747, 15.326], [-0.231, 7.698, 15.307], [-7.602, 9.817, 15.466], [-2.546, 6.367, 15.295], [1.129, 5.302, 15.328], [-5.282, 11.155, 15.427], [-6.221, 7.419, 15.372], [0.23, 1.567, 15.46], [-0.686, 5.855, 17.354], [-1.649, 2.103, 17.391], [-3.444, 10.591, 17.4], [-4.366, 6.889, 17.351], [-7.135, 11.695, 17.422], [-2.991, 4.494, 17.416], [0.68, 3.431, 17.442], [-5.766, 9.293, 17.45], [-2.066, 8.217, 17.433], [-4.839, 13.032, 17.47], [-1.161, 3.974, 19.341], [2.536, 2.908, 19.399], [-3.906, 8.746, 19.369], [-0.231, 7.695, 19.372], [-7.608, 9.816, 19.384], [-2.536, 6.358, 19.338], [1.144, 5.308, 19.388], [-5.299, 11.145, 19.392], [-6.213, 7.418, 19.373], [0.23, 1.576, 19.377]]}}, {"contact_face": "(111)", "contact_strains_percent": [-3.9, -3.9], "area_angstrom2": 24.6, "formula": "C24Pt18Si27Ti5", "electron_barrier_eV": 0.88, "hole_barrier_eV": 2.25, "interface_energy_J_per_m2": 0.65, "rough_electron_barrier_at_the_opposite_face_eV": 1.4, "k_mesh": [6, 6, 1], "largest_force_eV_per_angstrom": 0.068, "relaxation_settled": true, "thickest_mixed_layer_angstrom": 0.0, "contact_atoms": 23, "contact_atoms_over_3.6_angstrom_from_the_semiconductors": 16, "structure_from_the_learned_potential": {"lattice_angstrom": [[4.614, 2.664, 0.0], [-4.614, 2.664, 0.0], [-0.017, -0.015, 35.757]], "species": ["Ti", "Pt", "Pt", "Pt", "Ti", "Pt", "Pt", "Pt", "Si", "Si", "Si", "C", "C", "C", "Si", "Si", "Si", "C", "C", "C", "Si", "Si", "Si", "C", "C", "C", "Si", "Si", "Si", "C", "C", "C", "Si", "Si", "Si", "C", "C", "C", "Si", "Si", "Si", "C", "C", "C", "Si", "Si", "Si", "C", "C", "C", "Si", "Si", "Si", "C", "C", "C", "Si", "Si", "Si", "Pt", "Pt", "Pt", "Pt", "Pt", "Pt", "Ti", "Pt", "Pt", "Ti", "Pt", "Pt", "Pt", "Ti", "Pt"], "cartesian_positions_angstrom": [[3.074, 3.56, -15.067], [-3.815, 2.213, -15.13], [0.74, 2.211, -15.132], [-1.539, 3.596, -15.131], [-0.004, 3.558, -12.939], [0.018, 0.781, -12.694], [-2.22, 2.303, -12.694], [2.194, 2.268, -12.694], [-1.597, 2.617, -10.415], [-0.01, 0.08, -10.414], [1.615, 2.638, -10.414], [0.002, 3.553, -9.917], [-3.074, 3.554, -9.71], [-1.535, 0.891, -9.692], [0.0, 3.554, -7.928], [-3.075, 3.554, -7.848], [3.076, 3.553, -7.839], [1.524, 4.435, -7.252], [0.001, 1.793, -7.253], [-1.526, 4.433, -7.251], [-0.0, 1.787, -5.354], [1.529, 4.438, -5.354], [-1.531, 4.437, -5.353], [1.536, 0.89, -4.725], [-1.539, 0.89, -4.726], [-0.001, 3.553, -4.712], [1.538, 0.888, -2.832], [-1.538, 0.888, -2.832], [0.0, 3.552, -2.832], [-1.538, 2.664, -2.209], [0.0, 0.0, -2.209], [1.538, 2.664, -2.209], [-1.538, 2.664, -0.315], [0.0, 0.0, -0.315], [1.538, 2.664, -0.315], [1.538, 0.888, 0.315], [-1.538, 0.888, 0.315], [0.0, 3.552, 0.315], [1.538, 0.888, 2.203], [-1.538, 0.888, 2.203], [0.0, 3.552, 2.203], [0.0, 1.776, 2.826], [1.538, 4.44, 2.826], [-1.538, 4.44, 2.826], [-0.004, 1.778, 4.716], [1.537, 4.433, 4.716], [-1.534, 4.44, 4.716], [1.537, 0.886, 5.327], [-1.538, 0.886, 5.368], [-0.001, 3.55, 5.374], [1.537, 0.886, 7.189], [-1.538, 0.886, 7.259], [0.0, 3.55, 7.27], [0.011, 0.009, 7.87], [1.542, 2.646, 7.87], [-1.554, 2.666, 7.869], [0.302, 0.196, 9.724], [-1.86, 2.826, 9.724], [1.557, 2.301, 9.726], [3.424, 1.971, 11.204], [-0.347, 1.973, 11.2], [1.535, 4.039, 11.201], [-3.943, 2.268, 13.626], [0.843, 2.259, 13.629], [-1.559, 3.448, 13.625], [-1.553, 0.882, 13.629], [-2.326, 2.211, 15.978], [-0.016, 0.889, 15.979], [-0.018, 3.545, 15.827], [2.296, 2.213, 15.982], [3.83, 2.219, 18.306], [1.522, 3.544, 18.305], [1.519, 0.881, 18.231], [-0.791, 2.216, 18.306]]}, "structure_relaxed_in_r2scan": {"lattice_angstrom": [[4.614, 2.664, 0.0], [-4.614, 2.664, 0.0], [-0.022, -0.018, 35.668]], "species": ["Ti", "Pt", "Pt", "Pt", "Ti", "Pt", "Pt", "Pt", "Si", "Si", "Si", "C", "C", "C", "Si", "Si", "Si", "C", "C", "C", "Si", "Si", "Si", "C", "C", "C", "Si", "Si", "Si", "C", "C", "C", "Si", "Si", "Si", "C", "C", "C", "Si", "Si", "Si", "C", "C", "C", "Si", "Si", "Si", "C", "C", "C", "Si", "Si", "Si", "C", "C", "C", "Si", "Si", "Si", "Pt", "Pt", "Pt", "Pt", "Pt", "Pt", "Ti", "Pt", "Pt", "Ti", "Pt", "Pt", "Pt", "Ti", "Pt"], "cartesian_positions_angstrom": [[3.077, 3.558, -15.029], [-3.818, 2.206, -15.062], [0.739, 2.212, -15.064], [-1.537, 3.59, -15.064], [-0.001, 3.557, -12.794], [0.015, 0.818, -12.693], [-2.25, 2.278, -12.697], [2.235, 2.252, -12.695], [-1.613, 2.616, -10.42], [-0.006, 0.092, -10.42], [1.619, 2.626, -10.42], [-0.0, 3.554, -9.935], [-3.076, 3.554, -9.696], [-1.538, 0.89, -9.694], [-0.0, 3.554, -7.929], [-3.076, 3.553, -7.847], [3.076, 3.554, -7.846], [1.525, 4.434, -7.248], [-0.0, 1.792, -7.248], [-1.525, 4.434, -7.248], [0.0, 1.786, -5.354], [1.53, 4.436, -5.354], [-1.53, 4.436, -5.354], [1.538, 0.889, -4.724], [-1.538, 0.889, -4.724], [0.0, 3.552, -4.711], [1.538, 0.888, -2.832], [-1.538, 0.888, -2.832], [0.0, 3.552, -2.832], [-1.538, 2.664, -2.209], [0.0, 0.0, -2.209], [1.538, 2.664, -2.209], [-1.538, 2.664, -0.315], [0.0, 0.0, -0.315], [1.538, 2.664, -0.315], [1.538, 0.888, 0.315], [-1.538, 0.888, 0.315], [0.0, 3.552, 0.315], [1.538, 0.888, 2.203], [-1.538, 0.888, 2.203], [0.0, 3.552, 2.203], [0.0, 1.776, 2.826], [1.538, 4.44, 2.826], [-1.538, 4.44, 2.826], [-0.005, 1.78, 4.719], [1.537, 4.435, 4.719], [-1.533, 4.443, 4.72], [1.537, 0.889, 5.325], [-1.539, 0.889, 5.366], [-0.001, 3.552, 5.372], [1.536, 0.889, 7.187], [-1.54, 0.89, 7.263], [-0.002, 3.554, 7.275], [0.01, 0.014, 7.867], [1.54, 2.648, 7.864], [-1.556, 2.671, 7.866], [0.31, 0.212, 9.724], [-1.875, 2.831, 9.722], [1.563, 2.287, 9.719], [3.447, 1.98, 11.216], [-0.366, 1.989, 11.214], [1.539, 4.012, 11.204], [-3.946, 2.272, 13.604], [0.857, 2.261, 13.614], [-1.556, 3.432, 13.601], [-1.548, 0.878, 13.616], [-2.328, 2.204, 15.967], [-0.013, 0.882, 15.971], [-0.011, 3.54, 15.776], [2.303, 2.199, 15.978], [3.829, 2.215, 18.289], [1.517, 3.537, 18.28], [1.516, 0.878, 18.253], [-0.794, 2.214, 18.278]]}}, {"contact_face": "(110)", "contact_strains_percent": [4.6, -3.9], "area_angstrom2": 65.5, "formula": "C64Pt42Si72Ti12", "electron_barrier_eV": 0.98, "hole_barrier_eV": 2.15, "interface_energy_J_per_m2": 1.24, "rough_electron_barrier_at_the_opposite_face_eV": 2.19, "k_mesh": [6, 2, 1], "largest_force_eV_per_angstrom": 0.065, "relaxation_settled": true, "thickest_mixed_layer_angstrom": 0.0, "contact_atoms": 54, "contact_atoms_over_3.6_angstrom_from_the_semiconductors": 34, "structure_from_the_learned_potential": {"lattice_angstrom": [[4.614, 2.664, 0.0], [-6.152, 10.655, 0.0], [-3.429, 2.703, 35.02]], "species": ["Pt", "Pt", "Pt", "Pt", "Pt", "Pt", "Pt", "Pt", "Pt", "Ti", "Ti", "Ti", "Pt", "Pt", "Pt", "Pt", "Pt", "Pt", "Si", "Si", "Si", "Si", "Si", "Si", "Si", "Si", "C", "C", "C", "C", "C", "C", "C", "C", "Si", "Si", "Si", "Si", "Si", "Si", "Si", "Si", "C", "C", "C", "C", "C", "C", "C", "C", "Si", "Si", "Si", "Si", "Si", "Si", "Si", "Si", "C", "C", "C", "C", "C", "C", "C", "C", "Si", "Si", "Si", "Si", "Si", "Si", "Si", "Si", "C", "C", "C", "C", "C", "C", "C", "C", "Si", "Si", "Si", "Si", "Si", "Si", "Si", "Si", "C", "C", "C", "C", "C", "C", "C", "C", "Si", "Si", "Si", "Si", "Si", "Si", "Si", "Si", "C", "C", "C", "C", "C", "C", "C", "C", "Si", "Si", "Si", "Si", "Si", "Si", "Si", "Si", "C", "C", "C", "C", "C", "C", "C", "C", "Si", "Si", "Si", "Si", "Si", "Si", "Si", "Si", "C", "C", "C", "C", "C", "C", "C", "C", "Si", "Si", "Si", "Si", "Si", "Si", "Si", "Si", "Pt", "Pt", "Pt", "Pt", "Pt", "Pt", "Pt", "Pt", "Ti", "Pt", "Ti", "Ti", "Pt", "Pt", "Pt", "Pt", "Pt", "Pt", "Ti", "Ti", "Ti", "Pt", "Pt", "Pt", "Pt", "Pt", "Pt", "Pt", "Pt", "Pt", "Ti", "Ti", "Ti", "Pt", "Pt", "Pt"], "cartesian_positions_angstrom": [[-0.311, 5.996, -15.424], [-2.632, 4.693, -15.432], [-4.694, 8.226, -15.424], [1.755, 2.463, -15.434], [-0.534, 1.106, -15.368], [-2.405, 9.578, -15.354], [1.927, 4.939, -14.066], [-0.254, 8.417, -14.04], [-2.238, 12.0, -13.975], [-2.519, 7.079, -13.761], [-0.421, 3.591, -13.761], [-4.558, 10.682, -13.732], [1.68, 2.484, -12.702], [-4.618, 8.213, -12.69], [-0.274, 5.925, -12.685], [-2.684, 4.76, -12.676], [3.966, 3.787, -12.519], [-2.295, 9.561, -12.506], [-0.022, 5.364, -10.442], [-3.035, 5.31, -10.441], [-1.484, 2.582, -10.446], [-1.58, 8.091, -10.437], [-0.031, 0.07, -10.423], [-3.035, 10.589, -10.42], [1.552, 2.65, -10.402], [-4.59, 8.031, -10.39], [0.016, 8.884, -9.813], [-0.004, 3.562, -9.81], [-1.546, 11.578, -9.801], [1.569, 6.18, -9.798], [-4.59, 11.514, -9.789], [-1.55, 6.274, -9.779], [3.057, 3.537, -9.675], [-3.086, 8.882, -9.65], [-0.004, 3.557, -7.901], [1.549, 6.205, -7.898], [0.006, 8.88, -7.9], [-1.543, 11.556, -7.889], [-1.544, 6.238, -7.89], [-4.607, 11.532, -7.885], [3.069, 3.551, -7.827], [-3.078, 8.88, -7.814], [-1.538, 4.449, -7.272], [0.008, 7.106, -7.271], [0.007, 1.782, -7.256], [-1.527, 9.776, -7.252], [1.526, 4.442, -7.243], [-3.079, 12.423, -7.238], [-4.626, 9.771, -7.233], [-3.081, 7.098, -7.234], [-3.077, 12.427, -5.349], [0.004, 1.782, -5.358], [-1.53, 9.772, -5.355], [-4.62, 9.771, -5.346], [0.003, 7.106, -5.367], [-3.076, 7.099, -5.349], [1.532, 4.444, -5.353], [-1.538, 4.443, -5.367], [-1.539, 11.543, -4.713], [1.535, 0.89, -4.715], [-0.0, 8.878, -4.718], [-3.075, 8.881, -4.722], [1.538, 6.22, -4.724], [-1.534, 6.216, -4.723], [3.076, 3.554, -4.724], [-0.003, 3.555, -4.72], [-1.538, 11.543, -2.832], [1.538, 0.888, -2.832], [0.0, 8.879, -2.832], [-3.076, 8.879, -2.832], [1.538, 6.215, -2.832], [-1.538, 6.215, -2.832], [3.076, 3.552, -2.832], [0.0, 3.552, -2.832], [0.0, 10.655, -2.209], [-3.076, 10.655, -2.209], [-3.076, 5.327, -2.209], [-1.538, 7.991, -2.209], [-1.538, 2.664, -2.209], [0.0, 5.327, -2.209], [0.0, 0.0, -2.209], [1.538, 2.664, -2.209], [0.0, 10.655, -0.315], [-3.076, 10.655, -0.315], [-3.076, 5.327, -0.315], [-1.538, 7.991, -0.315], [-1.538, 2.664, -0.315], [0.0, 5.327, -0.315], [0.0, 0.0, -0.315], [1.538, 2.664, -0.315], [-1.538, 11.543, 0.315], [1.538, 0.888, 0.315], [0.0, 8.879, 0.315], [-3.076, 8.879, 0.315], [1.538, 6.215, 0.315], [-1.538, 6.215, 0.315], [3.076, 3.552, 0.315], [0.0, 3.552, 0.315], [-1.538, 11.543, 2.203], [1.538, 0.888, 2.203], [0.0, 8.879, 2.203], [-3.076, 8.879, 2.203], [1.538, 6.215, 2.203], [-1.538, 6.215, 2.203], [3.076, 3.552, 2.203], [0.0, 3.552, 2.203], [-3.076, 12.431, 2.826], [0.0, 1.776, 2.826], [-1.538, 9.767, 2.826], [-4.614, 9.767, 2.826], [0.0, 7.103, 2.826], [-3.076, 7.103, 2.826], [1.538, 4.44, 2.826], [-1.538, 4.44, 2.826], [-3.072, 12.432, 4.722], [0.0, 1.772, 4.714], [-1.541, 9.771, 4.713], [-4.612, 9.766, 4.727], [0.001, 7.096, 4.709], [-3.076, 7.108, 4.721], [1.54, 4.433, 4.716], [-1.541, 4.444, 4.714], [-1.54, 11.54, 5.371], [1.542, 0.889, 5.356], [-0.01, 8.87, 5.328], [-3.066, 8.884, 5.376], [1.543, 6.206, 5.344], [-1.538, 6.227, 5.366], [3.082, 3.552, 5.37], [-0.01, 3.547, 5.337], [-0.01, 8.853, 7.193], [-0.019, 3.548, 7.209], [1.546, 6.197, 7.222], [1.544, 0.894, 7.239], [-1.54, 6.224, 7.258], [-1.538, 11.534, 7.266], [-3.065, 8.892, 7.271], [3.085, 3.55, 7.265], [1.53, 7.962, 7.795], [-4.602, 7.972, 7.812], [-0.003, 5.322, 7.828], [1.52, 2.679, 7.837], [-6.133, 10.644, 7.879], [-3.08, 10.667, 7.931], [-1.538, 2.665, 7.921], [-1.54, 8.0, 7.962], [0.216, 10.197, 9.584], [-3.221, 5.559, 9.627], [0.184, 5.061, 9.662], [1.386, 3.036, 9.67], [-5.821, 10.613, 9.742], [-3.403, 10.742, 9.827], [2.948, 5.322, 9.847], [-1.432, 8.14, 9.938], [3.009, 2.162, 11.034], [-1.664, 4.715, 11.119], [0.215, 6.825, 11.153], [-1.427, 10.265, 11.226], [0.075, 1.79, 11.217], [-3.565, 8.742, 11.332], [0.743, 8.984, 12.807], [2.674, 5.304, 12.851], [-1.626, 7.664, 12.834], [-1.189, 12.503, 12.873], [0.515, 4.053, 12.834], [-3.62, 11.091, 12.94], [2.67, 2.876, 14.019], [-1.699, 5.151, 13.988], [0.558, 6.515, 14.021], [0.338, 1.635, 14.057], [-1.432, 10.054, 14.103], [-3.713, 8.704, 14.154], [0.758, 8.908, 15.527], [-1.305, 12.512, 15.548], [2.763, 5.384, 15.512], [-1.552, 7.596, 15.494], [-3.601, 11.171, 15.537], [0.464, 4.051, 15.449], [-1.705, 5.155, 16.811], [-3.735, 8.713, 16.879], [0.355, 1.617, 16.863], [0.615, 6.476, 16.851], [-1.417, 10.044, 16.856], [2.655, 2.974, 16.834], [-1.566, 7.6, 18.337], [-3.633, 11.159, 18.364], [0.487, 4.049, 18.384], [0.747, 8.916, 18.265], [-1.321, 12.502, 18.271], [2.793, 5.39, 18.257]]}, "structure_relaxed_in_r2scan": {"lattice_angstrom": [[4.614, 2.664, 0.0], [-6.152, 10.655, 0.0], [-3.444, 2.718, 34.973]], "species": ["Pt", "Pt", "Pt", "Pt", "Pt", "Pt", "Pt", "Pt", "Pt", "Ti", "Ti", "Ti", "Pt", "Pt", "Pt", "Pt", "Pt", "Pt", "Si", "Si", "Si", "Si", "Si", "Si", "Si", "Si", "C", "C", "C", "C", "C", "C", "C", "C", "Si", "Si", "Si", "Si", "Si", "Si", "Si", "Si", "C", "C", "C", "C", "C", "C", "C", "C", "Si", "Si", "Si", "Si", "Si", "Si", "Si", "Si", "C", "C", "C", "C", "C", "C", "C", "C", "Si", "Si", "Si", "Si", "Si", "Si", "Si", "Si", "C", "C", "C", "C", "C", "C", "C", "C", "Si", "Si", "Si", "Si", "Si", "Si", "Si", "Si", "C", "C", "C", "C", "C", "C", "C", "C", "Si", "Si", "Si", "Si", "Si", "Si", "Si", "Si", "C", "C", "C", "C", "C", "C", "C", "C", "Si", "Si", "Si", "Si", "Si", "Si", "Si", "Si", "C", "C", "C", "C", "C", "C", "C", "C", "Si", "Si", "Si", "Si", "Si", "Si", "Si", "Si", "C", "C", "C", "C", "C", "C", "C", "C", "Si", "Si", "Si", "Si", "Si", "Si", "Si", "Si", "Pt", "Pt", "Pt", "Pt", "Pt", "Pt", "Pt", "Pt", "Ti", "Pt", "Ti", "Ti", "Pt", "Pt", "Pt", "Pt", "Pt", "Pt", "Ti", "Ti", "Ti", "Pt", "Pt", "Pt", "Pt", "Pt", "Pt", "Pt", "Pt", "Pt", "Ti", "Ti", "Ti", "Pt", "Pt", "Pt"], "cartesian_positions_angstrom": [[-0.29, 5.995, -15.427], [-2.61, 4.695, -15.428], [-4.675, 8.213, -15.437], [1.771, 2.454, -15.448], [-0.516, 1.098, -15.374], [-2.391, 9.562, -15.336], [1.943, 4.928, -14.063], [-0.214, 8.425, -14.028], [-2.214, 11.994, -13.986], [-2.472, 7.087, -13.67], [-0.405, 3.573, -13.733], [-4.536, 10.698, -13.665], [1.699, 2.486, -12.716], [-4.584, 8.226, -12.706], [-0.251, 5.908, -12.687], [-2.664, 4.763, -12.665], [4.003, 3.767, -12.536], [-2.257, 9.56, -12.509], [-0.03, 5.368, -10.426], [-3.046, 5.306, -10.425], [-1.497, 2.598, -10.443], [-1.592, 8.089, -10.426], [-0.031, 0.065, -10.417], [-3.038, 10.58, -10.41], [1.547, 2.645, -10.405], [-4.602, 8.024, -10.392], [0.008, 8.883, -9.807], [-0.005, 3.561, -9.809], [-1.55, 11.573, -9.795], [1.558, 6.181, -9.786], [-4.593, 11.512, -9.788], [-1.563, 6.275, -9.774], [3.049, 3.538, -9.69], [-3.102, 8.873, -9.646], [-0.007, 3.558, -7.9], [1.545, 6.203, -7.89], [0.002, 8.878, -7.894], [-1.547, 11.556, -7.885], [-1.55, 6.241, -7.884], [-4.608, 11.528, -7.884], [3.064, 3.55, -7.837], [-3.087, 8.876, -7.813], [-1.54, 4.449, -7.264], [0.003, 7.104, -7.26], [0.004, 1.78, -7.256], [-1.533, 9.774, -7.246], [1.526, 4.44, -7.235], [-3.082, 12.424, -7.233], [-4.628, 9.77, -7.222], [-3.085, 7.097, -7.222], [-3.078, 12.427, -5.348], [0.002, 1.78, -5.359], [-1.533, 9.771, -5.353], [-4.622, 9.77, -5.343], [0.001, 7.104, -5.362], [-3.079, 7.098, -5.344], [1.531, 4.442, -5.351], [-1.539, 4.443, -5.365], [-1.541, 11.542, -4.709], [1.535, 0.89, -4.711], [-0.002, 8.876, -4.712], [-3.076, 8.881, -4.716], [1.538, 6.218, -4.719], [-1.536, 6.215, -4.718], [3.075, 3.553, -4.719], [-0.004, 3.553, -4.717], [-1.538, 11.543, -2.832], [1.538, 0.888, -2.832], [0.0, 8.879, -2.832], [-3.076, 8.879, -2.832], [1.538, 6.215, -2.832], [-1.538, 6.215, -2.832], [3.076, 3.552, -2.832], [0.0, 3.552, -2.832], [0.0, 10.655, -2.209], [-3.076, 10.655, -2.209], [-3.076, 5.327, -2.209], [-1.538, 7.991, -2.209], [-1.538, 2.664, -2.209], [0.0, 5.327, -2.209], [0.0, 0.0, -2.209], [1.538, 2.664, -2.209], [0.0, 10.655, -0.315], [-3.076, 10.655, -0.315], [-3.076, 5.327, -0.315], [-1.538, 7.991, -0.315], [-1.538, 2.664, -0.315], [0.0, 5.327, -0.315], [0.0, 0.0, -0.315], [1.538, 2.664, -0.315], [-1.538, 11.543, 0.315], [1.538, 0.888, 0.315], [0.0, 8.879, 0.315], [-3.076, 8.879, 0.315], [1.538, 6.215, 0.315], [-1.538, 6.215, 0.315], [3.076, 3.552, 0.315], [0.0, 3.552, 0.315], [-1.538, 11.543, 2.203], [1.538, 0.888, 2.203], [0.0, 8.879, 2.203], [-3.076, 8.879, 2.203], [1.538, 6.215, 2.203], [-1.538, 6.215, 2.203], [3.076, 3.552, 2.203], [0.0, 3.552, 2.203], [-3.076, 12.431, 2.826], [0.0, 1.776, 2.826], [-1.538, 9.767, 2.826], [-4.614, 9.767, 2.826], [0.0, 7.103, 2.826], [-3.076, 7.103, 2.826], [1.538, 4.44, 2.826], [-1.538, 4.44, 2.826], [-3.074, 12.432, 4.724], [-0.003, 1.77, 4.716], [-1.543, 9.769, 4.709], [-4.613, 9.764, 4.726], [-0.0, 7.092, 4.709], [-3.076, 7.107, 4.72], [1.54, 4.43, 4.718], [-1.545, 4.442, 4.714], [-1.542, 11.54, 5.364], [1.54, 0.887, 5.354], [-0.012, 8.867, 5.319], [-3.065, 8.884, 5.373], [1.543, 6.199, 5.348], [-1.539, 6.226, 5.363], [3.08, 3.554, 5.382], [-0.015, 3.546, 5.332], [-0.009, 8.853, 7.179], [-0.026, 3.544, 7.201], [1.542, 6.191, 7.231], [1.544, 0.887, 7.236], [-1.544, 6.225, 7.257], [-1.539, 11.529, 7.256], [-3.061, 8.889, 7.272], [3.078, 3.545, 7.289], [1.527, 7.959, 7.778], [-4.602, 7.969, 7.787], [-0.013, 5.318, 7.821], [1.504, 2.668, 7.828], [-6.131, 10.635, 7.881], [-3.078, 10.665, 7.923], [-1.542, 2.665, 7.955], [-1.534, 7.998, 7.969], [0.202, 10.205, 9.561], [-3.264, 5.568, 9.595], [0.135, 5.037, 9.654], [1.319, 3.01, 9.657], [-5.792, 10.588, 9.735], [-3.381, 10.74, 9.826], [3.094, 5.427, 9.924], [-1.38, 8.182, 9.946], [2.993, 2.227, 11.007], [-1.695, 4.86, 11.153], [0.277, 6.799, 11.158], [-1.418, 10.3, 11.213], [0.155, 1.722, 11.267], [-3.519, 8.713, 11.308], [0.759, 8.973, 12.8], [2.657, 5.33, 12.738], [-1.596, 7.644, 12.816], [-1.195, 12.518, 12.858], [0.464, 4.04, 12.838], [-3.61, 11.125, 12.908], [2.65, 2.898, 13.976], [-1.695, 5.131, 13.995], [0.565, 6.515, 14.018], [0.303, 1.654, 14.06], [-1.426, 10.072, 14.063], [-3.695, 8.705, 14.099], [0.756, 8.927, 15.52], [-1.302, 12.516, 15.549], [2.78, 5.394, 15.512], [-1.549, 7.602, 15.443], [-3.599, 11.188, 15.48], [0.478, 4.061, 15.405], [-1.702, 5.162, 16.777], [-3.747, 8.725, 16.826], [0.362, 1.627, 16.84], [0.622, 6.484, 16.82], [-1.42, 10.048, 16.815], [2.665, 2.985, 16.784], [-1.556, 7.616, 18.339], [-3.629, 11.168, 18.357], [0.496, 4.05, 18.374], [0.749, 8.928, 18.216], [-1.312, 12.513, 18.22], [2.8, 5.393, 18.203]]}}], "notes_on_the_results": {"notes": ["the search could add or remove atoms at the chemical potentials given, as if from a reservoir, and the interface energy includes what that gained; had the two crystals been their only source, with pure elements left over, the same cells would give 1.88 J/m², or less if those elements reacted in turn"]}, "run_times": ["structure search with the learned potential PET-MAD, 3 runs (74 to 221 atoms): 411 to 1,533 s each on 16 vCPUs (AMD EPYC, Intel Xeon).", "r²SCAN relaxation in our DFT code, 3 runs (74 to 221 atoms): 388 to 783 s each on 16 vCPUs (Intel Xeon).", "r²SCAN single point in our DFT code (221 atoms): 1,019 s on 16 vCPUs (AMD EPYC).", "r²SCAN single point in our DFT code, 2 runs (74 to 190 atoms): 112 to 174 s each on 16 vCPUs (AMD EPYC)."]}